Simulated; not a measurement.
{"formula": "GdCCl", "space_group": "C2/m", "property": "Mössbauer parameters", "of": {"nucleus": "155Gd"}, "method": {"name": "r²SCAN+rVV10", "program": "dft", "known_error": "In our tests its isomer shifts missed 17 measured ones by 0.02 mm/s on average, of a range of 0.7."}, "notes": ["The parameters are for atoms at rest. Velocities are for the γ ray of 86.5 keV. The coupling is eQVzz, for the ground level's tabulated quadrupole moment Q of +1270 mb (Stone, IAEA, INDC(NDS)-0833, 2021).", "The isomer shift is against a source in SmPd₃, from the density at the nucleus by a straight line that is fitted to the measured shifts of 17 sites. Thirteen of those sites are in closely related silicides, and none is in an oxide. In our tests on three metals, Vzz was 0.4 to 1.6 times the measured one.", "Spin–orbit coupling is left out, which can move the gradients at and beside Gd. In our tests it moved some heavy elements' by next to nothing, and Bi's in Bi₂Se₃ by over half.", "The gradients are those of the magnetic state, whose order, uneven filling of the orbitals or slight distortion can give a site a gradient or an asymmetry that the structure's symmetry forbids.", "The remaining notes are on the crystal's structure and ground state.", "Without a U, r²SCAN+rVV10 can turn an insulating oxide or halide with moments into a metal."], "caution": "The crystal's structure or ground state is in some doubt; see the notes after the results.", "structure": {"cell": {"a": 6.911, "b": 3.786, "c": 9.358, "beta": 95.22}, "sites": [["Gd", "4i", 0.1439, 0, 0.1616], ["C", "4i", 0.4265, 0, 0.041], ["Cl", "4i", 0.1772, 0, 0.6563]], "relaxed_in": "r²SCAN+rVV10", "starting_structure": "a calculated one from the Open Quantum Materials Database"}, "values": {"sites": {"Gd": {"isomer_shift_mm_per_s": 0.59, "quadrupole_coupling_mm_per_s": -5.37, "Vzz_1e21_V_per_m2": -12.2, "asymmetry": 0.27, "Vzz_axis": "towards a neighbouring C"}}}, "ground_state": {"method": "r²SCAN+rVV10", "program": "dft", "energy_above_hull_meV_per_atom": 0, "magnetic_order": "antiferromagnetic"}, "notes_on_the_results": {"notes": ["No hyperfine field is given, since in our tests at Eu and Gd its contact part was 3 to 8 times the whole measured field.", "The remaining notes are on the crystal's structure and ground state.", "r²SCAN+rVV10 can choose the wrong magnetic order in a metal."]}, "run_times": {"this_property": ["r²SCAN+rVV10 single point with electric field gradients, 2 runs (12 atoms, spin-polarised): 56 s (405 k-points) and 90 s (864 k-points) on 16 vCPUs (Intel Xeon)."]}}